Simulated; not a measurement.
{"material": "amorphous SiO₂/largely crystalline HfO₂ with an oxide layer of 50% Ga and 50% Li", "family": "dipole layers between amorphous silica and largely crystalline hafnia", "design": {"dopant": "Li", "codopant": "Ga", "share": 50}, "added_cations_1e14_per_cm2": {"Ga": 3.63, "Li": 3.63}, "method": "Learned potentials made this structure. NEP89 quenched the two films, and PET-MAD relaxed them, and then, with every mass set to 25 u, melted the middle of the stack at 5000 K, held it at 3200 K for 4.5 ps, cooled it to 1400 K in 9 ps and then to 100 K, and relaxed it. r²SCAN at 500 eV (PAW, Γ point, dipole correction) then relaxed it for up to 12 steps, towards 0.12 eV/Å. Atoms tagged 0 stayed where the potentials put them, and those tagged 2 moved as one body. The undoped stacks' and crystalline oxides' values were calculated beforehand in the DFT code, with the same PAW files. A threshold shift is the vacuum step of a blank, which is the same stack with a layer of HfO₂, less this stack's.", "check_against_measurements": "This method missed its check: for six elements, differences between mean shifts were 0.32 V off, where 0.25 was allowed and predicting no change gives 0.44. That supports a large change's direction, and not its size. The other quantities are unchecked. No measured shift was compared for Ga. No measured shift was compared for Li.", "limits": "There is no silicon channel, gate metal or fixed charge, and the layer was put at the interface by hand. The potentials have no explicit long-range electrostatics. PET-MAD's energies favour large dipoles more than r²SCAN's do, so it probably exaggerates differences between layers. The slab's free faces can set its gap. The melt's height is fixed by an assumed volume for each oxide, which the added thickness mostly repeats.", "note": "This is one small glass. Its step scatters from glass to glass by 0.6 to 1.2 V, depending on the layer, so only the mean of many is a prediction. A state's shares are as the DFT code divides it among the atoms, and another division would give other shares.", "zero_of_the_shifts": "The blank only adds HfO₂ to HfO₂, which should shift nothing, yet its vacuum step lies 0.26 ± 0.05 V from that of the stack with no layer, for an unknown cause. So the zero of these shifts is unsure by about that much, and those from the blank were mostly more negative than the measured ones.", "threshold_shift_of_all_cells_V": {"mean": -0.603, "standard_error": 0.082, "cells": 127, "mean_from_the_stack_with_no_layer": -0.336}, "r2SCAN": {"vacuum_step_hafnia_less_silica_eV": 0.586, "slab_gap_eV": 3.333, "highest_filled_state_shares": {"O": 0.96, "Si": 0.0, "Hf": 0.04, "Li": 0.0, "Ga": 0.0}, "lowest_empty_state_shares": {"O": 0.63, "Si": 0.33, "Hf": 0.01, "Li": 0.03, "Ga": 0.01}, "threshold_shift_V": -2.226, "largest_force_left_eV_per_angstrom": 0.094, "dopants": {"Ga": {"effective_coordination_number": 3.88, "oxygen_bond_angstrom": 1.849, "share_of_its_oxygens_on_Si": 0.2, "share_of_its_oxygens_on_Hf": 0.8}, "Li": {"effective_coordination_number": 3.13, "oxygen_bond_angstrom": 1.966, "share_of_its_oxygens_on_Si": 0.43, "share_of_its_oxygens_on_Hf": 0.71}}, "Si_O_Si_bridges": 45, "oxygens_on_one_Si": 6, "O_O_bonds": 0}, "HSE06_on_that_structure": {"vacuum_step_hafnia_less_silica_eV": 0.559, "slab_gap_eV": 4.306}, "structure_from_the_learned_potentials": {"cell_angstrom": [10.5, 10.5, 28.0], "elements": "O O Si O Si O Si O O O O Si O Si O O Si O O O O O O Si O O O O Si O O O Si Si Si O O Si O O Si O Si O O Si Si O O Si O Si Si O Si Si O O O O O O O O O O O Si O O Si Si O O Hf Hf O O O Hf Hf O O O O Hf Hf O Hf O Hf Hf O O O O O O O Hf Hf O O O O O O O O O Hf Hf O O O Hf Hf O O Hf O Hf O O O O Hf O Hf Hf O Hf Hf O O O O O Hf O Hf O O O Li Li Ga O O O O O Ga O Ga Ga Li Li O O", "tags": "0000110011101101010100000011000010000101101100111010111101000110010010101112212211121221222121112122111121111221121212222122211122211222121212211111111111111111", "positions_angstrom": [[2.664, 7.051, 7.464], [5.564, 3.476, 7.935], [6.219, 0.589, 6.965], [2.446, 10.055, 8.875], [5.366, 4.019, 11.742], [5.194, 0.346, 13.401], [6.163, 3.412, 6.434], [1.375, 8.033, 5.431], [8.743, 8.136, 11.585], [6.893, 6.52, 9.992], [0.671, 7.136, 11.895], [8.824, 4.387, 7.252], [5.169, 5.627, 11.752], [6.789, 0.474, 13.735], [7.292, 1.156, 8.077], [0.672, 4.65, 11.968], [5.41, 6.345, 5.941], [4.224, 7.08, 9.817], [6.736, 7.254, 5.632], [9.712, 0.194, 9.238], [0.376, 8.959, 7.682], [8.032, 5.595, 7.932], [9.531, 3.603, 8.493], [0.558, 3.048, 8.515], [3.46, 4.846, 8.513], [6.916, 9.828, 6.23], [4.614, 3.262, 12.952], [6.988, 3.801, 11.672], [0.179, 8.973, 6.084], [4.008, 6.889, 5.247], [3.392, 2.081, 8.535], [5.607, 4.732, 5.617], [0.643, 3.08, 11.708], [7.649, 8.38, 6.422], [3.836, 6.4, 8.391], [9.908, 4.815, 6.112], [5.872, 1.86, 5.968], [10.114, 7.731, 10.846], [5.21, 6.528, 7.54], [0.595, 8.961, 10.359], [8.001, 2.533, 11.906], [7.77, 8.082, 8.033], [5.532, 6.876, 10.792], [9.575, 6.85, 9.596], [9.162, 8.438, 5.785], [3.307, 0.58, 7.913], [8.074, 6.8, 8.949], [2.222, 7.406, 15.754], [9.605, 2.684, 12.092], [0.934, 4.253, 6.006], [1.844, 2.333, 12.517], [4.21, 3.451, 8.799], [8.111, 0.571, 9.408], [7.57, 10.002, 12.719], [0.662, 9.843, 8.996], [7.384, 9.021, 11.488], [0.987, 2.714, 5.385], [4.593, 3.376, 10.399], [1.383, 4.032, 7.536], [1.86, 5.415, 5.373], [4.829, 0.07, 7.661], [0.989, 2.858, 10.074], [7.363, 9.768, 10.044], [2.594, 0.757, 6.458], [7.766, 3.491, 6.453], [7.875, 1.684, 10.547], [0.278, 0.039, 5.577], [2.464, 6.873, 5.844], [5.967, 8.21, 11.604], [0.528, 1.597, 7.766], [0.93, 5.896, 12.965], [1.073, 1.298, 6.236], [2.343, 0.814, 15.262], [10.425, 5.106, 16.803], [6.812, 5.303, 18.92], [2.47, 8.735, 22.332], [1.0, 8.738, 20.939], [10.097, 0.13, 19.001], [8.971, 8.746, 20.732], [2.472, 1.733, 22.332], [9.678, 8.778, 18.384], [7.904, 8.849, 17.795], [2.486, 5.842, 13.351], [1.325, 10.486, 22.753], [1.755, 9.885, 17.33], [2.472, 5.231, 22.33], [10.388, 3.484, 21.217], [2.77, 2.35, 17.79], [7.725, 5.236, 22.316], [3.77, 6.984, 22.702], [5.134, 6.985, 21.227], [3.292, 0.496, 17.237], [3.768, 10.484, 22.707], [4.545, 10.069, 15.956], [0.054, 9.086, 14.052], [4.995, 7.566, 14.266], [8.971, 1.735, 20.734], [7.276, 0.991, 18.051], [1.003, 5.234, 20.934], [5.132, 10.485, 21.229], [3.966, 3.969, 17.022], [4.792, 10.084, 18.506], [2.845, 7.531, 18.4], [10.495, 7.078, 19.034], [3.717, 8.739, 20.746], [9.694, 2.502, 16.694], [4.516, 5.47, 15.797], [7.867, 3.612, 18.293], [5.304, 3.977, 18.616], [6.247, 8.736, 20.933], [5.136, 3.484, 21.226], [0.999, 3.411, 17.326], [0.018, 3.202, 19.066], [6.249, 1.733, 20.94], [10.406, 8.128, 16.545], [10.39, 6.986, 21.215], [1.377, 6.689, 17.53], [9.022, 6.988, 22.684], [6.579, 10.483, 22.751], [7.724, 8.737, 22.318], [8.975, 5.237, 20.731], [6.404, 6.618, 15.587], [1.324, 3.485, 22.753], [9.02, 10.488, 22.695], [3.721, 1.732, 20.746], [7.863, 7.585, 14.804], [1.523, 9.313, 15.334], [5.645, 7.98, 16.876], [7.726, 1.734, 22.322], [10.386, 10.488, 21.219], [3.769, 3.481, 22.702], [6.457, 9.943, 17.006], [9.037, 1.804, 18.566], [6.249, 5.236, 20.932], [6.58, 3.489, 22.747], [1.327, 6.983, 22.748], [2.324, 4.916, 17.798], [9.019, 3.487, 22.688], [3.1, 2.401, 14.336], [3.721, 5.231, 20.746], [8.612, 4.332, 16.505], [1.003, 1.736, 20.937], [6.581, 6.987, 22.746], [7.216, 4.641, 15.15], [1.353, 8.9, 12.535], [3.354, 2.216, 11.363], [4.46, 9.36, 14.224], [5.556, 6.842, 19.177], [2.74, 9.102, 13.725], [2.186, 3.622, 15.503], [10.35, 6.083, 14.138], [7.63, 6.011, 17.282], [9.636, 7.669, 14.779], [7.361, 1.956, 13.309], [3.457, 6.58, 14.669], [4.496, 8.153, 18.382], [6.252, 2.33, 18.631], [6.065, 3.274, 14.477], [4.628, 2.56, 15.72], [7.129, 0.14, 15.257]]}, "structure_after_r2SCAN": {"cell_angstrom": [10.5, 10.5, 28.0], "elements": "O O Si O Si O Si O O O O Si O Si O O Si O O O O O O Si O O O O Si O O O Si Si Si O O Si O O Si O Si O O Si Si O O Si O Si Si O Si Si O O O O O O O O O O O Si O O Si Si O O Hf Hf O O O Hf Hf O O O O Hf Hf O Hf O Hf Hf O O O O O O O Hf Hf O O O O O O O O O Hf Hf O O O Hf Hf O O Hf O Hf O O O O Hf O Hf Hf O Hf Hf O O O O O Hf O Hf O O O Li Li Ga O O O O O Ga O Ga Ga Li Li O O", "tags": "0000110011101101010100000011000010000101101100111010111101000110010010101112212211121221222121112122111121111221121212222122211122211222121212211111111111111111", "positions_angstrom": [[2.664, 7.051, 7.464], [5.564, 3.476, 7.935], [6.219, 0.589, 6.965], [2.446, 10.055, 8.875], [5.373, 4.083, 11.724], [5.237, 0.386, 13.148], [6.163, 3.412, 6.434], [1.375, 8.033, 5.431], [8.716, 8.133, 11.537], [6.876, 6.528, 9.975], [0.684, 7.205, 11.854], [8.824, 4.387, 7.252], [5.15, 5.685, 11.739], [6.79, 0.55, 13.604], [7.292, 1.156, 8.077], [0.567, 4.741, 11.983], [5.41, 6.345, 5.941], [4.218, 7.114, 9.796], [6.736, 7.254, 5.632], [9.716, 0.228, 9.218], [0.376, 8.959, 7.682], [8.032, 5.595, 7.932], [9.531, 3.603, 8.493], [0.558, 3.048, 8.515], [3.46, 4.846, 8.513], [6.916, 9.828, 6.23], [4.614, 3.351, 12.947], [6.993, 3.882, 11.598], [0.179, 8.973, 6.084], [4.008, 6.889, 5.247], [3.392, 2.081, 8.535], [5.607, 4.732, 5.617], [0.638, 3.182, 11.672], [7.649, 8.38, 6.422], [3.836, 6.4, 8.391], [9.908, 4.815, 6.112], [5.872, 1.86, 5.968], [10.102, 7.757, 10.82], [5.21, 6.528, 7.54], [0.567, 8.999, 10.338], [8.005, 2.614, 11.845], [7.77, 8.082, 8.033], [5.527, 6.926, 10.781], [9.583, 6.855, 9.573], [9.162, 8.438, 5.785], [3.307, 0.58, 7.913], [8.072, 6.8, 8.952], [2.036, 7.684, 15.62], [9.612, 2.723, 12.033], [0.934, 4.253, 6.006], [1.867, 2.477, 12.455], [4.21, 3.451, 8.799], [8.122, 0.605, 9.403], [7.652, 10.08, 12.649], [0.662, 9.867, 8.982], [7.392, 9.067, 11.463], [0.987, 2.714, 5.385], [4.607, 3.388, 10.396], [1.383, 4.032, 7.536], [1.86, 5.415, 5.373], [4.829, 0.07, 7.661], [0.99, 2.928, 10.058], [7.367, 9.804, 10.014], [2.594, 0.757, 6.458], [7.766, 3.491, 6.453], [7.873, 1.753, 10.494], [0.278, 0.039, 5.577], [2.464, 6.873, 5.844], [5.969, 8.268, 11.564], [0.528, 1.597, 7.766], [0.844, 5.998, 12.968], [1.073, 1.298, 6.236], [2.166, 1.138, 15.122], [10.221, 5.434, 16.717], [6.727, 5.608, 18.85], [2.262, 9.052, 22.183], [0.791, 9.055, 20.789], [9.909, 0.433, 18.833], [8.762, 9.063, 20.582], [2.264, 2.05, 22.182], [9.451, 9.076, 18.282], [7.668, 9.09, 17.728], [2.395, 5.903, 13.372], [1.116, 10.803, 22.603], [1.701, 10.178, 17.158], [2.263, 5.548, 22.18], [10.179, 3.801, 21.067], [2.54, 2.667, 17.706], [7.516, 5.554, 22.167], [3.561, 7.301, 22.552], [4.926, 7.302, 21.077], [3.186, 0.846, 17.071], [3.56, 10.801, 22.558], [4.425, 10.41, 15.758], [-0.061, 9.285, 13.897], [4.803, 7.754, 14.133], [8.762, 2.052, 20.585], [7.095, 1.303, 17.875], [0.794, 5.551, 20.784], [4.924, 10.802, 21.079], [3.797, 4.265, 17.112], [4.625, 10.376, 18.34], [2.676, 7.812, 18.266], [10.283, 7.377, 18.903], [3.508, 9.056, 20.597], [9.51, 2.812, 16.557], [4.354, 5.702, 15.803], [7.691, 3.912, 18.176], [5.16, 4.234, 18.626], [6.038, 9.053, 20.783], [4.927, 3.801, 21.076], [0.799, 3.732, 17.213], [-0.197, 3.515, 18.938], [6.04, 2.05, 20.79], [10.227, 8.468, 16.436], [10.181, 7.302, 21.065], [1.183, 7.001, 17.427], [8.813, 7.306, 22.535], [6.37, 10.8, 22.601], [7.515, 9.054, 22.168], [8.766, 5.554, 20.582], [6.241, 6.858, 15.46], [1.116, 3.802, 22.603], [8.811, 10.805, 22.545], [3.512, 2.049, 20.596], [7.733, 7.77, 14.665], [1.394, 9.619, 15.187], [5.448, 8.264, 16.692], [7.518, 2.051, 22.172], [10.178, 10.805, 21.07], [3.56, 3.798, 22.552], [6.286, 10.218, 16.891], [8.853, 2.105, 18.424], [6.04, 5.554, 20.782], [6.371, 3.806, 22.598], [1.118, 7.3, 22.598], [2.125, 5.227, 17.71], [8.811, 3.804, 22.538], [2.919, 2.76, 14.323], [3.512, 5.548, 20.596], [8.43, 4.623, 16.379], [0.794, 2.053, 20.788], [6.372, 7.304, 22.596], [7.017, 4.863, 15.026], [1.257, 9.059, 12.433], [3.591, 2.132, 11.59], [4.348, 9.574, 14.094], [5.407, 7.13, 19.02], [2.621, 9.42, 13.589], [1.918, 3.945, 15.401], [10.218, 6.283, 14.071], [7.427, 6.284, 17.141], [9.508, 7.906, 14.676], [7.357, 2.038, 13.224], [3.301, 6.775, 14.662], [4.328, 8.428, 18.22], [6.1, 2.595, 18.629], [5.907, 3.399, 14.544], [4.395, 2.806, 15.78], [7.07, 0.27, 15.142]]}, "run_times": ["melt and quench of 2 cells with the learned potential PET-MAD, 64 runs (160 atoms): 3,092 to 6,317 s each on 4 vCPUs (AMD EPYC, Intel Xeon).", "r²SCAN relaxation, 128 runs (160 atoms): 94 to 675 s each on 16 vCPUs (AMD EPYC, Intel Xeon).", "HSE06 single point, 4 runs (160 atoms): 408 to 799 s each on 16 vCPUs (AMD EPYC, Intel Xeon)."]}